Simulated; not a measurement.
{"formula": "Ba2Pt4ZnSn3", "space_group": "P-4m2", "property": "Bader charges", "method": {"name": "r²SCAN, with Bader's analysis of the density", "program": "our DFT code", "known_error": "In our tests on over 100 crystals, our DFT code's and VASP's mean charges of an element differed by 0.01 e in the median, and by about 0.3 e at most, in perchlorates, where our DFT code's match a calculation with all the electrons."}, "notes": ["Sites are numbered by element in the order of the structure's list, and are given only where an element's atoms differ by 0.05 e or more.", "A Bader charge is not an oxidation state: in a salt it's usually smaller, and in an alloy it also counts how the atoms share the space.", "Our own script averages the atoms' charges, and gives any maximum of the density on a bond between two like atoms of a non-metal or metalloid to those atoms.", "Electrons between the atoms, as in an electride, count as an atom's unless the density has a maximum there.", "The values leave out spin–orbit coupling."], "structure": {"cell": {"a": 4.735, "c": 10.52}, "sites": [["Ba", "2g", 0, 0.5, 0.2515], ["Pt", "1a", 0, 0, 0], ["Pt", "1b", 0.5, 0.5, 0], ["Pt", "2g", 0, 0.5, 0.6198], ["Zn", "1c", 0.5, 0.5, 0.5], ["Sn", "1d", 0, 0, 0.5], ["Sn", "2g", 0, 0.5, 0.8774]], "relaxed_in": "r²SCAN", "starting_structure": "a calculated one from the Alexandria database"}, "values": {"mean_charges_e": {"Ba": 1.32, "Pt": -1.16, "Zn": 0.37, "Sn": 0.54}, "charges_of_unlike_sites_e": {"Pt1": -1.02, "Pt2": -1.02, "Pt3": -1.3, "Sn1": 0.46, "Sn2": 0.58}, "mean_basin_volumes_Å3": {"Ba": 25.2, "Pt": 26.8, "Zn": 15.8, "Sn": 20.8}}, "ground_state": {"method": "r²SCAN", "program": "our DFT code", "energy_above_hull_meV_per_atom": 39, "magnetic_order": "none"}, "run_times": {"this_property": ["Our DFT code, r²SCAN single point with Bader charges (10 atoms, 384 k-points): 46 s on 4 vCPUs (AMD EPYC)."]}}